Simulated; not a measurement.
{"material": "amorphous Si₀.₉Zr₀.₁O₂ on monolayer WS₂", "family": "amorphous insulators on monolayer channels", "design": {"channel": "WS2", "host": "Si", "guest": "Zr", "share": 0.1, "nitrogen": 0}, "what": "one periodic stack of amorphous Si₀.₉Zr₀.₁O₂ and monolayer WS₂, with two interfaces", "formula": "W12Zr4H8O86S24Si37", "method": "A stack is periodic, with one perfect trigonal prismatic sheet of 12 formula units between the two faces of a film of the insulator. The film was melted and quenched alone by the learned potential PET-MAD, with every mass set to 25 u, and four hydrogens on each face, which extra anions balance (two H₂O in an oxide). Restraints kept it within 21 Å, the anions apart, and each hydrogen on an anion near its face. That potential, with D3's dispersion, laid the sheet on the film and set the stack's height. Then r²SCAN+rVV10 relaxed its atoms for up to about eight steps at Γ, and r²SCAN at one other k-point lined up the sheet and the film's middle by the potentials at their atoms. The insulator's edges are medians over 6 cells of the glass alone, which PET-MAD quenched and r²SCAN relaxed. They are from PBE0 with 1/ε∞ of exact exchange, in one snapshot of PET-MAD's zero-point and 300 K vibrations. The sheet is cut from the 2H crystal, as r²SCAN+rVV10 relaxes that. Its edges are the free sheet's in HSE06, each moved as spin–orbit coupling moves r²SCAN's. The code is our DFT code, but for the crystal, the spin–orbit shifts and the glass's ε∞, which are VASP's.", "check_against_measurements": {"summary": "This method failed its check, against 20 barriers for holes by photoemission on MoS₂ and WS₂ of one or more layers. A change of insulator was 1.31 eV off (root mean square), where 0.5 was allowed and predicting no change gives 1.28. The values were 1.0 eV off, and the worst, one each of TiO₂ and ZnO, 2.5 eV. Three changes of channel on silica were 0.95 eV off, against 0.57. Six conduction edges by internal photoemission were from 0.4 eV too low to 1.4 eV too high. These figures are from before hydrogen was tethered to the anions in the melt. The channel's gap, which the barrier for electrons subtracts, is unchecked, as are the density, the permittivity and the bonds.", "properties": {}}, "caveats": ["The barriers rest on the dipoles of the film's faces, which the potential and the assumed amount of hydrogen set, and the standard errors leave that out. The potential feels no long-range field, and nothing keeps a film unpolarised. So a stack's barriers are for the film's middle, between faces whose own can differ by 2 eV. An insulator that is grown on a sheet may meet it quite differently, and its screening of the sheet's gap isn't included.", "A stack has a gap if r²SCAN gives it over 0.3 eV at its one k-point. The others are averaged in, and the mean is unsound if they are the majority.", "By our own rule, a cell is partly crystallised if its cations' strongest Bragg peak is over half a perfect crystal's. Glassy ones have 0.15 to 0.4 of it, and some lie between.", "The hybrid's gaps of these glasses can miss those of real films by about 2 eV either way. Silica's is 9.9 eV against a measured 8.9 (Afanas'ev and Stesmans, 2000).", "The quick quench leaves defects in some films, such as molecules of water, or silicon with under four anions."], "against_photoemission": "This very pair wasn't compared. In the check's SiO₂ on monolayer WS₂, the barrier for holes is 0.97 eV above one group's measured value. In the check's SiO₂ on multilayer WS₂, the insulator's conduction edge over the channel's valence edge is 0.59 eV above one group's measured value, and the barrier for holes is 0.85 eV above one group's measured value. This design may miss by another amount.", "this_stack": {"electron_barrier_ev": 2.432, "hole_barrier_ev": 4.87, "r2scan_gap_at_one_k_point_ev": 2.472}, "mean_of_all_stacks": {"electron_barrier_ev": 2.799, "hole_barrier_ev": 4.501, "percent_with_a_gap": 100.0}, "partly_crystallised": false, "strongest_bragg_peak_of_the_cations": 0.221, "closest_pair_across_without_hydrogen": {"atoms": "S–O", "angstrom": 2.84}, "hydrogens_on_no_anion": 0, "oxygens_with_two_or_more_hydrogens": 1, "silicons_with_under_four_anions": 1, "quench_ps": 13.8, "structure_from_learned_potential": {"lattice_angstrom": [[10.97, 0.0, 0.0], [-5.485, 9.5, 0.0], [0.0, 0.0, 28.049]], "sites_fractional": [["W", 0.1665, 0.6689, 0.0516], ["S", 0.8338, 0.3364, 0.9962], ["S", 0.8339, 0.3359, 0.1076], ["W", 0.3335, 0.003, 0.0516], ["S", 0.9993, 0.669, 0.9961], ["S", 0.0007, 0.6705, 0.1073], ["W", 0.1671, 0.1698, 0.0518], ["S", 0.8335, 0.8364, 0.9961], ["S", 0.8329, 0.8364, 0.1065], ["W", 0.3334, 0.5029, 0.052], ["S", 0.0004, 0.1693, 0.9959], ["S", 0.9997, 0.1686, 0.1074], ["W", 0.5002, 0.8358, 0.0516], ["S", 0.1671, 0.5028, 0.9959], ["S", 0.1665, 0.5033, 0.1075], ["W", 0.5002, 0.3358, 0.0526], ["S", 0.1668, 0.0028, 0.996], ["S", 0.1665, 0.0024, 0.1072], ["W", 0.6665, 0.6694, 0.0518], ["S", 0.3348, 0.3367, 0.9964], ["S", 0.3331, 0.3363, 0.1079], ["W", 0.8335, 0.003, 0.0515], ["S", 0.5003, 0.669, 0.9962], ["S", 0.5007, 0.67, 0.1075], ["W", 0.6671, 0.1691, 0.0518], ["S", 0.3331, 0.8359, 0.9959], ["S", 0.3336, 0.8363, 0.1069], ["W", 0.8338, 0.5023, 0.0523], ["S", 0.5006, 0.1701, 0.9963], ["S", 0.4999, 0.1685, 0.1077], ["W", 0.9999, 0.8363, 0.0516], ["S", 0.6669, 0.5016, 0.9976], ["S", 0.6679, 0.5043, 0.1081], ["W", 0.0005, 0.3358, 0.0518], ["S", 0.6669, 0.0025, 0.9959], ["S", 0.6672, 0.0025, 0.1073], ["O", 0.962, 0.8336, 0.1959], ["O", 0.7297, 0.8879, 0.8738], ["Si", 0.5171, 0.2449, 0.514], ["Si", 0.7645, 0.2976, 0.6525], ["Si", 0.8408, 0.9216, 0.7447], ["Si", 0.9572, 0.3065, 0.8144], ["O", 0.439, 0.6236, 0.4608], ["O", 0.0424, 0.4451, 0.8489], ["O", 0.4923, 0.9847, 0.5708], ["Si", 0.6905, 0.9611, 0.3696], ["Si", 0.7791, 0.7836, 0.5168], ["Si", 0.4124, 0.9285, 0.3483], ["O", 0.1352, 0.8991, 0.7943], ["Si", 0.1063, 0.6122, 0.8407], ["O", 0.5738, 0.5758, 0.3926], ["O", 0.9214, 0.9406, 0.5126], ["Zr", 0.8423, 0.1663, 0.4839], ["O", 0.3908, 0.8812, 0.6566], ["Zr", 0.2163, 0.5742, 0.3503], ["Si", 0.46, 0.4576, 0.356], ["O", 0.9935, 0.642, 0.814], ["O", 0.4092, 0.6481, 0.5872], ["O", 0.0301, 0.6188, 0.3652], ["Si", 0.4889, 0.2265, 0.7679], ["O", 0.6476, 0.3894, 0.889], ["O", 0.9553, 0.5371, 0.5437], ["O", 0.0632, 0.7593, 0.2859], ["O", 0.1702, 0.6078, 0.6785], ["O", 0.4423, 0.2268, 0.5653], ["O", 0.9616, 0.0691, 0.7215], ["O", 0.6485, 0.0, 0.4947], ["O", 0.8203, 0.6712, 0.5364], ["O", 0.1299, 0.3572, 0.7023], ["O", 0.6159, 0.8879, 0.6246], ["O", 0.8401, 0.1735, 0.845], ["O", 0.5433, 0.4774, 0.306], ["Si", 0.09, 0.9801, 0.5132], ["O", 0.0215, 0.2065, 0.4489], ["Si", 0.7711, 0.3829, 0.755], ["O", 0.975, 0.9641, 0.2768], ["O", 0.84, 0.3212, 0.4505], ["O", 0.6876, 0.6527, 0.9127], ["O", 0.7728, 0.9656, 0.7874], ["O", 0.7948, 0.9333, 0.207], ["O", 0.7156, 0.8355, 0.7079], ["Si", 0.494, 0.9614, 0.5134], ["O", 0.3865, 0.2992, 0.3767], ["O", 0.8099, 0.5818, 0.322], ["O", 0.8094, 0.1042, 0.3969], ["O", 0.0361, 0.366, 0.3743], ["Si", 0.319, 0.7485, 0.6942], ["O", 0.5922, 0.6464, 0.6437], ["O", 0.9272, 0.3371, 0.6565], ["Si", 0.7275, 0.0041, 0.8373], ["O", 0.3716, 0.8054, 0.4963], ["O", 0.4624, 0.0836, 0.4915], ["O", 0.953, 0.6407, 0.4615], ["O", 0.3432, 0.9151, 0.2953], ["O", 0.7551, 0.5161, 0.7726], ["Si", 0.2992, 0.1599, 0.6937], ["O", 0.3183, 0.3736, 0.5683], ["O", 0.8691, 0.2655, 0.5454], ["O", 0.9034, 0.7963, 0.8528], ["O", 0.8928, 0.8111, 0.7613], ["O", 0.6845, 0.3394, 0.5193], ["O", 0.231, 0.2143, 0.7338], ["O", 0.3386, 0.4964, 0.3461], ["Si", 0.9692, 0.7021, 0.3337], ["Zr", 0.983, 0.5036, 0.4271], ["Si", 0.0907, 0.2247, 0.7365], ["O", 0.5609, 0.5652, 0.7337], ["O", 0.7557, 0.3763, 0.6057], ["O", 0.7157, 0.7379, 0.4643], ["O", 0.5748, 0.9902, 0.8401], ["Si", 0.6116, 0.524, 0.7817], ["Si", 0.8699, 0.8586, 0.2353], ["O", 0.0879, 0.8327, 0.5274], ["Si", 0.976, 0.7826, 0.8047], ["O", 0.2134, 0.6354, 0.284], ["O", 0.6403, 0.6414, 0.8218], ["O", 0.1647, 0.0955, 0.5554], ["Si", 0.5748, 0.6871, 0.6983], ["O", 0.2297, 0.5292, 0.5214], ["O", 0.2099, 0.8044, 0.2124], ["Si", 0.2138, 0.7782, 0.2693], ["O", 0.2297, 0.9921, 0.7048], ["Si", 0.696, 0.5583, 0.2807], ["O", 0.6969, 0.4623, 0.2368], ["Si", 0.9598, 0.6721, 0.5179], ["O", 0.284, 0.8092, 0.7426], ["Si", 0.9444, 0.9597, 0.3332], ["Si", 0.9866, 0.2059, 0.3928], ["O", 0.9055, 0.3709, 0.7713], ["Si", 0.3109, 0.6427, 0.4792], ["O", 0.4624, 0.2369, 0.711], ["Si", 0.0948, 0.4408, 0.6625], ["Si", 0.2578, 0.9387, 0.7559], ["O", 0.2521, 0.7223, 0.8576], ["O", 0.4601, 0.3017, 0.472], ["O", 0.2809, 0.1941, 0.6395], ["Si", 0.5351, 0.9766, 0.6258], ["O", 0.7496, 0.3771, 0.6984], ["O", 0.6045, 0.8342, 0.406], ["O", 0.6647, 0.7744, 0.5539], ["O", 0.3822, 0.0696, 0.7849], ["O", 0.1693, 0.0396, 0.463], ["O", 0.6434, 0.1306, 0.649], ["O", 0.5823, 0.993, 0.3411], ["O", 0.1554, 0.4425, 0.6104], ["O", 0.0631, 0.2624, 0.79], ["O", 0.3852, 0.0276, 0.3839], ["O", 0.9718, 0.84, 0.3577], ["O", 0.7452, 0.7125, 0.2586], ["O", 0.6411, 0.2429, 0.7773], ["Si", 0.8193, 0.3805, 0.5537], ["O", 0.1912, 0.5872, 0.4371], ["Si", 0.5732, 0.7369, 0.6016], ["Si", 0.5824, 0.6909, 0.4301], ["O", 0.0337, 0.1132, 0.3594], ["O", 0.4932, 0.361, 0.7963], ["Si", 0.739, 0.7459, 0.865], ["Zr", 0.3454, 0.1509, 0.4248], ["O", 0.779, 0.9155, 0.3353], ["O", 0.345, 0.7704, 0.3686], ["O", 0.4339, 0.6995, 0.7046], ["Si", 0.2991, 0.2219, 0.5823], ["Si", 0.2786, 0.4965, 0.5718], ["H", 0.642, 0.3622, 0.2413], ["H", 0.0415, 0.8237, 0.2051], ["H", 0.283, 0.8183, 0.1904], ["H", 0.7247, 0.942, 0.2248], ["H", 0.4893, 0.9013, 0.8451], ["H", 0.6369, 0.3163, 0.9106], ["H", 0.5797, 0.3422, 0.8639], ["H", 0.667, 0.5558, 0.9083]]}, "structure_after_r2scan": {"lattice_angstrom": [[10.97, 0.0, 0.0], [-5.485, 9.5, 0.0], [0.0, 0.0, 28.049]], "sites_fractional": [["W", 0.1547, 0.6634, 0.0512], ["S", 0.8218, 0.3307, 0.9959], ["S", 0.8222, 0.33, 0.1076], ["W", 0.322, 0.9974, 0.0513], ["S", 0.9875, 0.6633, 0.9954], ["S", 0.9892, 0.6645, 0.1075], ["W", 0.1551, 0.1638, 0.0515], ["S", 0.8223, 0.8315, 0.9957], ["S", 0.8213, 0.8304, 0.1067], ["W", 0.3221, 0.4975, 0.0514], ["S", 0.9889, 0.164, 0.9954], ["S", 0.9886, 0.1637, 0.1075], ["W", 0.4891, 0.8304, 0.051], ["S", 0.1554, 0.4971, 0.9953], ["S", 0.1553, 0.4975, 0.1074], ["W", 0.4881, 0.3297, 0.0523], ["S", 0.1552, 0.9973, 0.9954], ["S", 0.1554, 0.9971, 0.1073], ["W", 0.6552, 0.6639, 0.0513], ["S", 0.3226, 0.3305, 0.9958], ["S", 0.321, 0.3306, 0.1077], ["W", 0.8221, 0.9977, 0.0514], ["S", 0.4889, 0.6636, 0.9952], ["S", 0.4889, 0.6642, 0.1073], ["W", 0.6549, 0.1636, 0.0516], ["S", 0.3218, 0.8305, 0.9953], ["S", 0.3226, 0.8303, 0.1067], ["W", 0.8221, 0.4972, 0.0521], ["S", 0.4887, 0.1645, 0.9957], ["S", 0.4882, 0.1628, 0.1079], ["W", 0.9885, 0.8306, 0.0514], ["S", 0.6542, 0.4948, 0.997], ["S", 0.6554, 0.4978, 0.108], ["W", 0.9891, 0.3305, 0.0515], ["S", 0.6556, 0.9978, 0.9953], ["S", 0.6551, 0.9967, 0.1073], ["O", 0.9635, 0.8412, 0.1969], ["O", 0.7334, 0.8852, 0.8737], ["Si", 0.5173, 0.244, 0.5135], ["Si", 0.7634, 0.2975, 0.6532], ["Si", 0.8452, 0.9197, 0.7437], ["Si", 0.9591, 0.3044, 0.814], ["O", 0.4385, 0.6234, 0.4602], ["O", 0.049, 0.4451, 0.8468], ["O", 0.493, 0.9841, 0.5714], ["Si", 0.692, 0.9651, 0.3712], ["Si", 0.7782, 0.7832, 0.5171], ["Si", 0.4129, 0.9334, 0.3497], ["O", 0.1362, 0.8982, 0.7938], ["Si", 0.1121, 0.6114, 0.8377], ["O", 0.5762, 0.5794, 0.3922], ["O", 0.9207, 0.9402, 0.5132], ["Zr", 0.8452, 0.1672, 0.4854], ["O", 0.3924, 0.879, 0.6567], ["Zr", 0.2157, 0.5801, 0.351], ["Si", 0.4609, 0.4644, 0.3552], ["O", 0.9989, 0.6396, 0.8106], ["O", 0.4091, 0.6482, 0.5888], ["O", 0.0287, 0.6222, 0.3661], ["Si", 0.4891, 0.2259, 0.7688], ["O", 0.727, 0.4129, 0.8857], ["O", 0.9542, 0.5376, 0.5452], ["O", 0.0653, 0.7666, 0.2877], ["O", 0.1706, 0.6065, 0.6789], ["O", 0.4415, 0.2261, 0.5645], ["O", 0.9644, 0.066, 0.719], ["O", 0.6513, 0.0003, 0.4958], ["O", 0.8198, 0.672, 0.5376], ["O", 0.1296, 0.3538, 0.7009], ["O", 0.619, 0.889, 0.6247], ["O", 0.8427, 0.1724, 0.8452], ["O", 0.5439, 0.4836, 0.3052], ["Si", 0.0894, 0.9803, 0.514], ["O", 0.0253, 0.2113, 0.45], ["Si", 0.7714, 0.3819, 0.756], ["O", 0.9773, 0.9697, 0.2779], ["O", 0.8419, 0.3225, 0.4526], ["O", 0.6935, 0.647, 0.9111], ["O", 0.7879, 0.9681, 0.7881], ["O", 0.7978, 0.946, 0.2101], ["O", 0.7137, 0.8354, 0.7089], ["Si", 0.4963, 0.9619, 0.514], ["O", 0.3846, 0.3056, 0.376], ["O", 0.8101, 0.589, 0.3225], ["O", 0.8114, 0.1079, 0.3987], ["O", 0.0365, 0.3698, 0.3757], ["Si", 0.3202, 0.7466, 0.6944], ["O", 0.5964, 0.6476, 0.6436], ["O", 0.9265, 0.3384, 0.6563], ["Si", 0.7333, 0.0017, 0.8371], ["O", 0.3737, 0.8061, 0.4969], ["O", 0.4656, 0.0836, 0.492], ["O", 0.9522, 0.6415, 0.4628], ["O", 0.3451, 0.921, 0.2967], ["O", 0.7554, 0.5153, 0.7734], ["Si", 0.3018, 0.1583, 0.6939], ["O", 0.3195, 0.3746, 0.5693], ["O", 0.8667, 0.2652, 0.5469], ["O", 0.9038, 0.7906, 0.8501], ["O", 0.8964, 0.8074, 0.7582], ["O", 0.6845, 0.3418, 0.5194], ["O", 0.2332, 0.2137, 0.7334], ["O", 0.3414, 0.5062, 0.3463], ["Si", 0.9693, 0.7075, 0.3348], ["Zr", 0.9812, 0.5048, 0.4277], ["Si", 0.0912, 0.2216, 0.7353], ["O", 0.5625, 0.5625, 0.7329], ["O", 0.7524, 0.3759, 0.6065], ["O", 0.7162, 0.7366, 0.4645], ["O", 0.5793, 0.9843, 0.836], ["Si", 0.6109, 0.5223, 0.7818], ["Si", 0.8712, 0.8666, 0.2359], ["O", 0.0878, 0.8335, 0.5286], ["Si", 0.9772, 0.7779, 0.8023], ["O", 0.2147, 0.6423, 0.2852], ["O", 0.64, 0.643, 0.8204], ["O", 0.1636, 0.0969, 0.5558], ["Si", 0.5761, 0.6854, 0.6984], ["O", 0.2323, 0.5301, 0.5218], ["O", 0.2107, 0.8134, 0.214], ["Si", 0.215, 0.7854, 0.2703], ["O", 0.2325, 0.9908, 0.7048], ["Si", 0.6978, 0.5656, 0.2805], ["O", 0.7037, 0.4717, 0.237], ["Si", 0.9595, 0.6728, 0.5192], ["O", 0.2871, 0.8083, 0.7427], ["Si", 0.9457, 0.9647, 0.334], ["Si", 0.9884, 0.2103, 0.394], ["O", 0.9052, 0.3672, 0.7709], ["Si", 0.3116, 0.6436, 0.4794], ["O", 0.4646, 0.2346, 0.7114], ["Si", 0.0942, 0.44, 0.6624], ["Si", 0.2601, 0.9373, 0.7562], ["O", 0.2587, 0.7236, 0.853], ["O", 0.4601, 0.3007, 0.4712], ["O", 0.2831, 0.1923, 0.6395], ["Si", 0.5364, 0.9759, 0.6262], ["O", 0.749, 0.3758, 0.6994], ["O", 0.6059, 0.8375, 0.4074], ["O", 0.6614, 0.7733, 0.5533], ["O", 0.3831, 0.0685, 0.7853], ["O", 0.1679, 0.0402, 0.4637], ["O", 0.6435, 0.1301, 0.6494], ["O", 0.583, 0.9981, 0.3438], ["O", 0.1534, 0.4426, 0.6099], ["O", 0.062, 0.2577, 0.7886], ["O", 0.3855, 0.0346, 0.3845], ["O", 0.973, 0.8455, 0.3593], ["O", 0.7455, 0.7203, 0.2592], ["O", 0.6415, 0.243, 0.7788], ["Si", 0.8173, 0.3808, 0.5545], ["O", 0.1894, 0.5897, 0.4383], ["Si", 0.5742, 0.737, 0.602], ["Si", 0.5834, 0.6927, 0.4302], ["O", 0.036, 0.118, 0.3607], ["O", 0.4917, 0.3603, 0.7957], ["Si", 0.7413, 0.7428, 0.8641], ["Zr", 0.3403, 0.1559, 0.4237], ["O", 0.7806, 0.9206, 0.3368], ["O", 0.3433, 0.7758, 0.3706], ["O", 0.4336, 0.6954, 0.704], ["Si", 0.2998, 0.2221, 0.5825], ["Si", 0.2794, 0.4973, 0.5725], ["H", 0.6431, 0.3716, 0.238], ["H", 0.0445, 0.8329, 0.2056], ["H", 0.2792, 0.8226, 0.1906], ["H", 0.6972, 0.9008, 0.2109], ["H", 0.4941, 0.8976, 0.8438], ["H", 0.7592, 0.3765, 0.9112], ["H", 0.6499, 0.3302, 0.8713], ["H", 0.693, 0.5583, 0.9072]]}, "definitions": "The barrier for holes is the channel's valence edge less the insulator's, and that for electrons is the insulator's conduction edge less the channel's. By our own rule, the glass's valence edge passes over one filled level for every 20 anions, which in oxides usually puts it 0.2 to 0.7 eV under the highest, and with nitrogen can put it further. Its conduction edge passes over up to as many empty levels that are spread over fewer than ten atoms.", "run_times": ["r²SCAN and HSE06 on the channel in our DFT code, 2 runs (3 to 12 atoms): 22 to 28 s each on 16 vCPUs (AMD EPYC, Intel Xeon).", "melt, quench and vibrations of the glass with PET-MAD, 6 runs (114 atoms): 2,374 to 2,482 s each on 4 vCPUs (AMD EPYC).", "r²SCAN relaxation of the glass in our DFT code, 6 runs (114 atoms): 124 to 277 s each on 16 vCPUs (AMD EPYC, Intel Xeon).", "levels of the glass in our DFT code, once with HSE06 and twice with dielectric-dependent PBE0, 6 runs (114 atoms): 188 to 464 s each on 16 vCPUs (AMD EPYC, Intel Xeon).", "melt and quench of the film with PET-MAD, 16 runs (135 atoms): 1,825 to 2,632 s each on 4 vCPUs (AMD EPYC).", "relaxation of the sheet on the film with PET-MAD and D3, 16 runs (171 atoms): 343 to 940 s each on 4 vCPUs (AMD EPYC).", "r²SCAN+rVV10 relaxation of the stack in our DFT code, 16 runs (171 atoms): 66 to 147 s each on 16 vCPUs (AMD EPYC, Intel Xeon)."]}